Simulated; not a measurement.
{"formula": "Mg3Ir3Zn2B", "space_group": "P-62m", "property": "relaxed structure and formation energy", "method": {"name": "r²SCAN", "program": "our DFT code", "known_error": "On alloys and other crystals with few anions or none in our tests, it missed measured formation enthalpies by 0.05 eV per atom and volumes by 1.5% on average. Its competing phases and elements may have used any of our builds. Put on one zero, their energies agreed within 0.13 meV per atom in nine of ten, but about one magnetic run in fifty ended in another state."}, "notes": ["A learned potential took the relaxation's first steps, and DFT finished it. No distortion of lower symmetry was looked for, except any that an order of spins or orbitals brings, so the crystal may be unstable against one.", "The values with spin–orbit coupling rest on a further run, with no atom moved. All the others leave it out. In our tests on six compounds, our DFT code and VASP differed by 0.01 eV per atom on average in the coupling's effect on the formation energy.", "The hull is built from a list of measured and predicted phases of these elements, in the same method. Most of those were relaxed by a learned potential and then loosely by DFT, which in a few left the potential's cell as it was.", "In our tests the cohesive energies of 22 transition metals missed by 0.4 eV per atom on average, and a compound carries its elements' errors in proportion.", "The states at the Fermi level are averaged over about 0.1 eV.", "Our list of phases has no other structure of this formula, so none was compared."], "structure": {"cell": {"a": 6.891, "c": 2.986}, "sites": [["Mg", "3f", 0.3813, 0, 0], ["Ir", "3g", 0.7557, 0, 0.5], ["Zn", "2d", "1/3", "2/3", 0.5], ["B", "1a", 0, 0, 0]], "relaxed_in": "r²SCAN", "before_relaxation": {"source": "a calculated one from the Alexandria database", "space_group": "P-62m", "cell": {"a": 6.962, "c": 3.006}, "sites": [["Mg", "3f", 0.3812, 0, 0], ["Ir", "3g", 0.7566, 0, 0.5], ["Zn", "2d", "1/3", "2/3", 0.5], ["B", "1a", 0, 0, 0]]}}, "values": {"formation_energy_eV_per_atom": -0.45, "energy_above_hull_meV_per_atom": 29, "cohesive_energy_eV_per_atom": 4.41, "band_gap_eV": 0.0, "states_at_fermi_level_per_eV_per_atom": 0.17, "unenhanced_sommerfeld_coefficient_mJ_per_K2_per_mol_of_atoms": 0.4, "density_g_per_cm3": 10.7, "volume_Å3_per_atom": 13.64, "magnetic_order": "none", "formation_energy_with_spin_orbit_eV_per_atom": -0.432, "band_gap_with_spin_orbit_eV": 0.0, "states_at_fermi_level_with_spin_orbit_per_eV_per_atom": 0.18, "dimensions_of_bonding": 3, "is_polar": false, "nearest_neighbours_Å": {"Ir–B": 2.25, "Mg–Zn": 2.62}, "neighbours": {"Mg": "4 Zn at 2.62 Å, 1 B at 2.63 Å, 6 Ir (4 at 2.75 and 2 at 2.98 Å) and 2 Mg at 2.99 Å", "Ir": "2 B at 2.25 Å (83° apart), 2 Zn at 2.66 Å, 6 Mg (4 at 2.75 and 2 at 2.98 Å) and 4 Ir (2 at 2.92 and 2 at 2.99 Å)", "Zn": "6 Mg at 2.62 Å, 3 Ir at 2.66 Å and 2 Zn at 2.99 Å", "B": "6 Ir at 2.25 Å and 3 Mg at 2.63 Å"}, "lowest_mixture_of_other_formulas": [{"formula": "Mg2Ir2B", "space_group": "Immm", "share_of_atoms": 0.556, "formation_energy_eV_per_atom": -0.568, "structure_is_by_analogy": true}, {"formula": "Mg2IrZn3", "space_group": "R-3m", "share_of_atoms": 0.205, "formation_energy_eV_per_atom": -0.386, "structure_is_from": "Alexandria"}, {"formula": "MgIrZn", "space_group": "Imma", "share_of_atoms": 0.128, "formation_energy_eV_per_atom": -0.384, "structure_is_by_analogy": true}, {"formula": "Ir4Zn9", "space_group": "I4/mmm", "share_of_atoms": 0.111, "formation_energy_eV_per_atom": -0.305, "structure_is_from": "our own calculations"}], "energy_above_that_mixture_meV_per_atom": 29}, "notes_on_the_results": {"notes": ["The formation energy is relative to hcp Mg, fcc Ir, hcp Zn and α-rhombohedral B.", "No lower state came from starting with parallel spins.", "Its electrons could fill whole bands, but these overlap the next by at least 1.75 eV."]}, "run_times": {"relaxation_and_ground_state": ["The learned potential PET-MAD, first guess at the structure, which DFT may not use (9 atoms): 15 s on 4 vCPUs (AMD EPYC).", "Our DFT code, r²SCAN single point, 5 runs (9 atoms): from 9 s (300 k-points, light settings) to 16 s (833 k-points) on 4 vCPUs (AMD EPYC), summing to 61 s.", "Our DFT code, r²SCAN relaxation (9 atoms, 432 k-points, 5 steps): 20 s on 4 vCPUs (AMD EPYC).", "Our DFT code, r²SCAN single point with band energies (9 atoms, 468 k-points, bands at 176 k-points): 12 s on 16 vCPUs (AMD EPYC).", "Our DFT code, r²SCAN single point with density of states (9 atoms, 250 k-points, 2,000-point k-mesh for the density of states): 22 s on 4 vCPUs (AMD EPYC).", "Our DFT code, r²SCAN+SOC single point with density of states (9 atoms, 250 k-points, 2,000-point k-mesh for the density of states): 27 s on 16 vCPUs (AMD EPYC).", "Together these used 18 vCPU-minutes."]}}